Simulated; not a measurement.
{"formula": "Si5O(PO4)6", "space_group": "R-3", "property": "Bader charges", "method": {"name": "r²SCAN, with Bader's analysis of the density", "program": "our DFT code", "known_error": "In our tests on over 100 crystals, our DFT code's and VASP's mean charges of an element differed by 0.01 e in the median, and by about 0.3 e at most, in perchlorates, where our DFT code's match a calculation with all the electrons."}, "notes": ["Sites are numbered by element in the order of the structure's list, and are given only where an element's atoms differ by 0.05 e or more.", "A Bader charge is not an oxidation state: in a salt it's usually smaller, and in an alloy it also counts how the atoms share the space.", "Our own script averages the atoms' charges, and gives any maximum of the density on a bond between two like atoms of a non-metal or metalloid to those atoms.", "The remaining notes are on the crystal's structure and ground state.", "The gap in r²SCAN is typically 20 to 30% too narrow, by our tests."], "values": {"mean_charges_e": {"Si": 3.39, "P": 3.94, "O": -1.62}, "charges_of_unlike_sites_e": {"O1": -1.69, "O2": -1.63, "O3": -1.61, "O4": -1.61, "O5": -1.62}, "mean_basin_volumes_Å3": {"Si": 2.5, "P": 2.6, "O": 14.9}}, "structure": {"cell": {"a": 7.868, "c": 24.196}, "sites": [["Si", "3a", 0, 0, 0], ["Si", "6c", 0, 0, 0.1799], ["Si", "6c", 0, 0, 0.4342], ["P", "18f", 0.0191, 0.2856, 0.9075], ["O", "3b", 0, 0, 0.5], ["O", "18f", 0.0206, 0.8188, 0.4101], ["O", "18f", 0.0647, 0.2092, 0.9593], ["O", "18f", 0.0804, 0.8742, 0.7783], ["O", "18f", 0.0828, 0.87, 0.1374]], "relaxed_in": "r²SCAN", "starting_structure": "a calculated one from the Materials Project"}, "ground_state": {"method": "r²SCAN", "program": "our DFT code", "energy_above_hull_meV_per_atom": 0, "magnetic_order": "none"}, "notes_on_the_results": {"notes": ["The basins leave out 7% of the cell, where the density is under 0.001 electrons per bohr³."]}, "run_times": {"this_property": ["Our DFT code, r²SCAN single point with Bader charges (36 atoms, 100 k-points): 19 s on 16 vCPUs (AMD EPYC)."]}}